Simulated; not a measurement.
{"formula": "Ta2VMn", "space_group": "P4/mmm", "property": "orbital make-up of the electronic states", "method": {"name": "r²SCAN, with Löwdin's projections of the states", "program": "our DFT code", "known_error": "In our tests on 61 crystals, our DFT code and VASP agreed within 0.05 eV on a centre and 1 point on a share nine times in ten, but another choice of orbitals often changes a share by 10 to 60% of itself, and typically moves a centre by 0.1 eV, or by 0.3 for an early metal's d and 0.7 for a metal's p."}, "notes": ["Our DFT code projects the states on free atoms' orbitals, made orthogonal by Löwdin's method, and our own script averages over energy, so counts and shares are approximate.", "A shell's centre is the mean energy of the middle 80% of its filled states, over all its element's atoms, and its marks are the means around their 10% and 90% points. Its count includes its share of the bonds, so a formally empty shell has one too.", "Energies are from the Fermi level, and states are counted down to −12 eV, or −17 for Ta 5d and V 3d. A shell may have gaps between its marks, so its centre is a mean and needn't be a level. Weight in a distant band can pull a mark far out, and the centre too.", "Densities of states are of both spins, and are converged to about 5%, except beside narrow peaks and in dips. Those at the Fermi level are averaged over about 0.1 eV, so beside a steep edge they take in its tail.", "The rest of the states lies in shells that aren't named, such as most elements' outer s, or in no orbital, as between the atoms. Most metals' empty p shells aren't projected on, so their neighbours' counts and shares take in part of that weight.", "These states are calculated without spin–orbit coupling, which would split Ta 5d.", "The remaining notes are on the crystal's structure and ground state.", "r²SCAN can give a metal moments that are too large, or that the real one lacks, and can choose the wrong order."], "values": {"filled_shells": {"Ta 5d": {"electrons_per_atom": 4.1, "centre_eV": -2.3, "lower_mark_eV": -4.1, "upper_mark_eV": -0.7}, "V 3d": {"electrons_per_atom": 3.9, "centre_eV": -1.5, "lower_mark_eV": -3.4, "upper_mark_eV": -0.4}, "Mn 3d": {"electrons_per_atom": 6.0, "centre_eV": -1.76, "lower_mark_eV": -3.5, "upper_mark_eV": -0.7}}, "states_at_the_fermi_level_per_eV_per_atom": 0.69, "mean_states_per_eV_per_atom_in_ranges_from_the_fermi_level": {"−1.5 to 0 eV": 1.33, "−0.3 to 0 eV": 0.8, "0 to 0.3 eV": 0.67, "0 to 1.5 eV": 0.71}, "shares_at_the_fermi_level_percent": {"V 3d": 36, "Ta 5d": 32, "Mn 3d": 16, "the rest": 16}, "states_at_the_fermi_level_per_eV_per_atom_of_its_element": {"Ta 5d": 0.44, "V 3d": 1.0, "Mn 3d": 0.43}}, "structure": {"cell": {"a": 3.077, "c": 6.344}, "sites": [["Ta", "2g", 0, 0, 0.262], ["V", "1c", 0.5, 0.5, 0], ["Mn", "1d", 0.5, 0.5, 0.5]], "relaxed_in": "r²SCAN", "starting_structure": "a calculated one from the Alexandria database"}, "ground_state": {"method": "r²SCAN", "program": "our DFT code", "energy_above_hull_meV_per_atom": 82, "magnetic_order": "antiferromagnetic"}, "notes_on_the_results": {"notes": ["Within 1.5 eV of the Fermi level the density of states, per eV and atom and averaged over about 0.1 eV, is highest (1.95) at −0.90 eV. It stays above half of that from −2.28 to −0.48 eV, which reaches beyond those 1.5 eV. Within 1.5 eV of the Fermi level it is lowest (0.37) at +0.85 eV."]}, "run_times": {"this_property": ["Our DFT code, r²SCAN single point with density of states (8 atoms, 384 k-points, 2,475-point k-mesh for the density of states, spin-polarised): 24 s on 16 vCPUs (AMD EPYC)."]}}